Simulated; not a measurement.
{"what": "The passage of one Li atom through monolayer h-BN with a 21.8° tilt boundary of pentagons and heptagons, with N–N bonds.", "series": ["Metals through monolayer h-BN with a 21.8° tilt boundary of pentagons and heptagons, with N–N bonds (the metal changes)", "Li through openings in monolayer h-BN (the opening changes)"], "method": "Plane-wave PAW DFT in our DFT code, with a smooth cutoff about 510 eV, Gaussian smearing of 0.01 eV, a dipole correction and a search for lower electronic states at each minimum and top. Structures, and every value that names no other method, are from r²SCAN+rVV10 on Γ alone, at its own lattice constant. The values of HSE06+rVV10, rev-vdW-DF2, RPBE are single points at those structures, and not their own minima or saddles. HSE06's rVV10 has our DFT code's own fitted damping. RPBE has no dispersion. The periodic cell is neutral, with one guest, and the sheet free-standing, with no substrate, metal film or field. Energies are static, with no zero-point or thermal terms, and with collinear spin and no spin–orbit coupling.", "search": "The learned potential PET-MAD-S 1.6 proposed the structures: it dropped the atom on up to ten spots of each face (or of one, where they're alike) and put it at 16 random places in the sheet, all within 2.3 Å of the defect's middle, and relaxed 9 ways through, of which 1 had its minima relaxed in DFT. The minima and tops given here were then relaxed in r²SCAN+rVV10, with every atom free and the cell fixed, the tops by a climbing elastic band. The atom was also dropped into the widest channel in r²SCAN+rVV10 itself. The path is the lowest over all those hops, which may be joined through copies by symmetry. Hops that looked far lower than the highest weren't climbed. No path was tried on which the atom stays behind in place of one of the sheet's, so a lower route may exist. Bands were split at their relaxed dips, which then count as stops.", "lab_check": "The barriers are unchecked, as we found no measured one for a metal's passage through a known opening. Against related measurements, mostly on supported sheets or bulk crystals, r²SCAN+rVV10 missed two of our marks. Taking a top under the free atom's energy plus 0.3 eV as passable, it gave 4 of 5 reported outcomes (3 of them inferred with DFT's help), but not the only one that was blocked, Au at bilayer silica. For K on graphene it gave a binding 46% (0.46 eV) stronger, and a height just over 7% lower, than those on graphite, against marks of 25% and 7%. It met our marks on 6 bond lengths in graphene's holes (1.2% off on average; 4 are EXAFS fits of N-doped carbon powders) and on adatoms' sites and magnetism (5 of 6 right, but not Co's site).", "known_errors": "The search can miss a lower path or minimum. A second one, with other random starts and twice the effort, moved 5 of 58 random cases' barriers by over 0.1 eV: one down by 0.4 eV (53%), and four up by 8 to 14%. Another learned potential led DFT to a barrier over 0.1 eV lower in 2 of 27 (by 4 to 5%), and to such a deeper minimum in 1 of 28 (by 7% of its binding). Cells about twice as large moved 10 barriers by 0.05 eV on average (1.5% of their mean, but 45% of the smallest), and their binding energies by up to 7%, though the cases that depend most on the k-mesh weren't among them. In 4 cases VASP, on the same structures, differed by up to 0.02 eV in the barrier (at most 8%) and up to 0.13 eV in the binding energy (29% of that one).", "definitions": "A minimum counts if the guest has pulled none of the sheet's atoms from its place and lies within 3.1 Å of the defect's axis, or else only where no other was found. A landing is the lowest such one that an atom dropped from that side relaxed into, which can lie within the sheet, or at which the proposed paths stopped at over 0.5 Å from the middle on that side, if the way from there has the same top. A barrier is the path's top over that landing, so it leaves out the energy to get away again afterwards. The binding energy is the free atom's and the empty sheet's, less that of the deepest minimum that counts, which needn't lie on the path. A height is over the sheet's middle plane, as that lies about the atom. The solid metal is bcc Li.", "empty_sheet": {"cell": "B48N48", "unstrained_lattice_constant_A": 2.499, "faces_are_alike": false, "widest_straight_channel_radius_to_the_nuclei_A": 1.58, "buckling_A": 2.12, "cell_moment_muB": {"r²SCAN+rVV10": 0.0, "HSE06+rVV10": 0.0, "rev-vdW-DF2": 0.0, "RPBE": 0.0}, "highest_filled_and_lowest_empty_level_from_the_upper_vacuum_eV": {"r²SCAN+rVV10": [-5.38, -2.06], "HSE06+rVV10": [-5.95, -1.81]}, "about": "The cell holds two opposed boundaries, 9.7 Å apart, and its sides were relaxed before the guest came. The second has the other element's like bonds, and the levels can be its."}, "free_atom_moment_muB": {"r²SCAN+rVV10": 1.0, "HSE06+rVV10": 1.0, "rev-vdW-DF2": 1.0, "RPBE": 1.0}, "energies": {"barrier_from_above_eV": {"r²SCAN+rVV10": 1.51, "HSE06+rVV10": 1.57, "rev-vdW-DF2": 1.52, "RPBE": 1.48}, "barrier_from_below_eV": {"r²SCAN+rVV10": 2.21, "HSE06+rVV10": 2.23, "rev-vdW-DF2": 2.23, "RPBE": 2.3}, "binding_energy_eV": {"r²SCAN+rVV10": 1.07, "HSE06+rVV10": 0.69, "rev-vdW-DF2": 1.0, "RPBE": 0.99}, "top_over_the_free_atom_eV": {"r²SCAN+rVV10": 1.14, "HSE06+rVV10": 1.54, "rev-vdW-DF2": 1.23, "RPBE": 1.31}, "deepest_minimum_over_the_solid_metal_eV": {"r²SCAN+rVV10": 0.55}, "top_over_the_solid_metal_eV": {"r²SCAN+rVV10": 2.76}, "deepest_minimum_over_an_adatom_on_the_perfect_sheet_eV": {"r²SCAN+rVV10": -0.92, "HSE06+rVV10": -0.56, "rev-vdW-DF2": -0.83, "RPBE": -1.05}, "top_over_an_adatom_on_the_perfect_sheet_eV": {"r²SCAN+rVV10": 1.29, "HSE06+rVV10": 1.68, "rev-vdW-DF2": 1.41, "RPBE": 1.25}}, "agreement": {"barrier_from_above": "The 4 functionals span 0.09 eV (6% of r²SCAN+rVV10's value), and agree on the sign.", "binding_energy": "The 4 functionals span 0.38 eV (36% of r²SCAN+rVV10's value), and agree on the sign.", "top_over_the_free_atom": "The 4 functionals span 0.40 eV (35% of r²SCAN+rVV10's value), and agree on the sign."}, "rates": {"about": "log₁₀ of the passages a second of an atom at the upper landing, by Arrhenius's law with an assumed, and not calculated, attempt frequency of 10¹³ per second. It leaves out getting away on the far side, and the atom's leaving by easier ways.", "at_100_C": {"r²SCAN+rVV10": -7.4, "HSE06+rVV10": -8.2, "rev-vdW-DF2": -7.5, "RPBE": -7.0, "spread_in_decades": 1.2}, "at_400_C": {"r²SCAN+rVV10": 1.7, "HSE06+rVV10": 1.2, "rev-vdW-DF2": 1.6, "RPBE": 1.9, "spread_in_decades": 0.7}}, "landing_from_above": {"height_A": 1.59, "nearest_neighbours_A": {"N": [1.86, 2.15], "B": [2.25]}, "guest_hirshfeld_moment_muB": 0.01, "guest_bader_charge_e": 0.91, "sheet_bonds_opened": ["N–N from 1.43 to 2.25 Å"], "largest_move_of_a_sheet_atom_A": 0.95, "cell_moment_muB": {"r²SCAN+rVV10": 1.0, "HSE06+rVV10": 1.0, "rev-vdW-DF2": 1.0, "RPBE": 1.0}, "highest_filled_and_lowest_empty_level_from_the_upper_vacuum_eV": {"r²SCAN+rVV10": [-4.57, -2.87], "HSE06+rVV10": [-5.25, -2.58]}}, "landing_from_below": {"height_A": -2.01, "nearest_neighbours_A": {"N": [1.87, 1.87]}, "guest_hirshfeld_moment_muB": 0.01, "guest_bader_charge_e": 0.91, "sheet_bonds_opened": ["N–N from 1.43 to 2.22 Å"], "largest_move_of_a_sheet_atom_A": 0.93, "cell_moment_muB": {"r²SCAN+rVV10": 1.0, "HSE06+rVV10": 1.0, "rev-vdW-DF2": 1.0, "RPBE": 1.0}, "highest_filled_and_lowest_empty_level_from_the_upper_vacuum_eV": {"r²SCAN+rVV10": [-4.92, -3.15], "HSE06+rVV10": [-5.64, -2.87]}}, "top_of_the_path": {"height_A": 0.01, "nearest_neighbours_A": {"N": [1.7, 1.75, 1.83, 1.9], "B": [1.87, 1.91, 1.94]}, "guest_hirshfeld_moment_muB": 0.02, "guest_bader_charge_e": 0.85, "sheet_bonds_opened": ["N–N from 1.43 to 2.50 Å"], "largest_move_of_a_sheet_atom_A": 1.01, "cell_moment_muB": {"r²SCAN+rVV10": 1.0, "HSE06+rVV10": 1.0, "rev-vdW-DF2": 1.0, "RPBE": 1.0}, "highest_filled_and_lowest_empty_level_from_the_upper_vacuum_eV": {"r²SCAN+rVV10": [-5.58, -4.38], "HSE06+rVV10": [-6.16, -4.12]}, "energy_of_bending_the_sheet_alone_eV": 4.0}, "path": {"about": "From above to below, in r²SCAN+rVV10. Energies count from the landing from above, and the images' include the smearing's entropy.", "steps": [{"minimum_eV": 0.0, "height_A": 1.59, "nearest_neighbours_A": {"N": [1.86, 2.15], "B": [2.25]}}, {"hop": "climbed", "top_eV": 1.51, "images_height_A": [1.59, 0.01, -1.57, -1.89, -1.97], "images_eV": [0.0, 1.51, -0.26, -0.58, -0.69], "images_cell_moment_muB": [1.0, 1.0, 1.0, 1.0, 1.0]}, {"minimum_eV": -0.7, "height_A": -2.01, "nearest_neighbours_A": {"N": [1.87, 1.87]}}], "crosses_this_far_from_the_axis_A": 0.3}, "structures": {"about": "Cartesian positions in Å, from r²SCAN+rVV10, of the guest and of 24 of the sheet's atoms about its way.", "cell": [[13.253, 0.0, 0.0], [0.0, 19.338, 0.0], [0.0, 0.0, 14.0]], "empty": ["N -3.33 2.40 -0.68", "B -2.83 1.11 -0.91", "N -1.46 0.71 -0.86", "N 0.97 1.36 -0.62", "B -0.44 1.68 -0.63", "B -0.01 4.13 -0.19", "N -0.94 3.06 -0.43", "B -2.35 3.40 -0.40", "N 1.41 3.86 -0.24", "B 1.88 2.52 -0.53", "B 3.79 -1.11 -0.91", "B -2.35 -3.40 -0.40", "N -0.94 -3.06 -0.43", "N 2.93 0.00 -1.04", "B 3.79 1.11 -0.91", "B -0.01 -4.13 -0.19", "N -1.46 -0.71 -0.86", "B -0.44 -1.68 -0.63", "N 0.97 -1.36 -0.62", "B 1.54 0.00 -0.78", "B 1.88 -2.52 -0.53", "N -3.33 -2.40 -0.68", "B -2.83 -1.11 -0.91", "N -3.70 0.00 -1.04"], "landing_from_above": ["Li -0.39 0.65 0.84", "N -3.34 2.43 -1.03", "B -2.79 1.11 -1.17", "N -1.43 0.88 -1.50", "N 0.91 1.38 -0.71", "B -0.48 1.80 -1.10", "B -0.01 4.20 -0.45", "N -0.94 3.17 -0.82", "B -2.37 3.47 -0.79", "N 1.40 3.88 -0.41", "B 1.86 2.53 -0.62", "B 3.79 -1.13 -0.89", "B -2.35 -3.38 -0.02", "N -0.93 -3.10 -0.16", "N 2.91 -0.03 -1.04", "B 3.78 1.08 -0.91", "B 0.00 -4.17 -0.06", "N -1.41 -0.71 0.09", "B -0.47 -1.71 -0.22", "N 0.95 -1.38 -0.52", "B 1.50 -0.03 -0.80", "B 1.87 -2.54 -0.47", "N -3.31 -2.31 -0.08", "B -2.76 -1.01 -0.23", "N -3.61 0.02 -0.74"], "landing_from_below": ["Li -0.97 0.00 -3.13", "N -3.32 2.37 -0.70", "B -2.81 1.17 -1.28", "N -1.45 1.11 -1.71", "N 0.93 1.39 -0.84", "B -0.48 1.82 -0.97", "B -0.01 4.15 -0.14", "N -0.94 3.11 -0.44", "B -2.36 3.40 -0.38", "N 1.40 3.86 -0.25", "B 1.86 2.53 -0.60", "B 3.79 -1.11 -0.92", "B -2.36 -3.40 -0.37", "N -0.94 -3.11 -0.44", "N 2.92 0.00 -1.07", "B 3.79 1.10 -0.93", "B -0.01 -4.15 -0.13", "N -1.45 -1.11 -1.71", "B -0.48 -1.82 -0.97", "N 0.93 -1.39 -0.83", "B 1.49 0.00 -0.94", "B 1.86 -2.53 -0.59", "N -3.32 -2.37 -0.69", "B -2.81 -1.17 -1.28", "N -3.66 0.00 -1.31"], "top_of_the_path": ["Li -0.29 0.07 -0.72", "N -3.34 2.43 -1.07", "B -2.80 1.12 -1.24", "N -1.47 0.94 -1.68", "N 0.94 1.41 -0.99", "B -0.50 1.89 -1.29", "B 0.00 4.24 -0.64", "N -0.94 3.24 -1.02", "B -2.38 3.49 -0.89", "N 1.41 3.91 -0.64", "B 1.87 2.56 -0.86", "B 3.81 -1.13 -0.82", "B -2.37 -3.38 0.10", "N -0.94 -3.12 0.01", "N 2.95 -0.03 -1.06", "B 3.81 1.09 -1.00", "B 0.00 -4.18 0.10", "N -1.48 -0.78 0.14", "B -0.49 -1.76 -0.10", "N 0.94 -1.36 -0.49", "B 1.58 0.00 -0.87", "B 1.86 -2.53 -0.38", "N -3.33 -2.33 -0.05", "B -2.80 -1.03 -0.25", "N -3.61 0.00 -0.82"]}, "run_times": ["relaxation with r²SCAN+rVV10 in our DFT code (2 atoms): 4 s on 8 vCPUs (AMD EPYC).", "starting structures, relaxed by the learned potential PET-MAD-S 1.6 (96 atoms): 104 s on 4 vCPUs (AMD EPYC).", "relaxation with r²SCAN+rVV10 in our DFT code (96 atoms): 42 s on 16 vCPUs (AMD EPYC).", "r²SCAN+rVV10 relaxations in our DFT code, with searches for lower electronic states, 13 runs (96 to 97 atoms): 32 to 632 s each on 16 vCPUs (AMD EPYC, Intel Xeon).", "a search for resting places and paths, by the learned potential PET-MAD-S 1.6 (97 atoms): 351 s on 8 vCPUs (Intel Xeon).", "r²SCAN+rVV10 climbing elastic band in our DFT code, with a search for lower electronic states at its top (97 atoms): 2,945 s on 16 vCPUs (Intel Xeon).", "single points in our DFT code, with searches for lower electronic states, by r²SCAN+rVV10, rev-vdW-DF2, RPBE, 5 runs (1 to 97 atoms): 37 to 233 s each on 16 vCPUs (AMD EPYC, Intel Xeon).", "HSE06+rVV10 single point in our DFT code, started from r²SCAN+rVV10's, with searches for lower electronic states, 2 runs (1 to 97 atoms): 12 to 25 s each on one H100.", "HSE06+rVV10 single point in our DFT code, started from r²SCAN+rVV10's, with searches for lower electronic states, 2 runs (97 atoms): 312 to 453 s each on 16 vCPUs (AMD EPYC, Intel Xeon).", "single points in our DFT code, with searches for lower electronic states, by r²SCAN+rVV10 (96 atoms): 74 s on 16 vCPUs (AMD EPYC).", "HSE06+rVV10 single point in our DFT code, started from r²SCAN+rVV10's, with searches for lower electronic states (96 atoms): 18 s on one H200.", "r²SCAN+rVV10 relaxation of the solid metal in our DFT code (1 atoms): 8 s on 8 vCPUs (AMD EPYC)."]}